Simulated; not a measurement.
{"formula": "Y4ZnS3", "space_group": "I4/mmm", "property": "relaxed structure and formation energy", "method": {"name": "r²SCAN", "program": "dft", "known_error": "On compounds other than oxides and halides in our tests, it missed measured formation enthalpies by 0.06 eV per atom and volumes by 1.6% on average. Its competing phases and elements may have used any of our builds. Put on one zero, their energies agreed within 0.13 meV per atom in nine of ten, but about one magnetic run in fifty ended in another state."}, "notes": ["A learned potential took the relaxation's first steps, and DFT finished it. No distortion of lower symmetry was looked for, except any that an order of spins or orbitals brings, so the crystal may be unstable against one.", "The hull is built from a list of measured and predicted phases of these elements, in the same method. Most of those were relaxed by a learned potential and then loosely by DFT, which in a few left the potential's cell as it was.", "In our tests the cohesive energies of 22 transition metals missed by 0.4 eV per atom on average, and a compound carries its elements' errors in proportion.", "The states at the Fermi level are averaged over about 0.1 eV.", "A label such as Y1 counts that element's sites, in the structure's order.", "The formation energy is relative to hcp Y (ferromagnetic in r²SCAN, unlike the real metal; the moments lower that metal by about 40 meV per Y atom), hcp Zn and orthorhombic S₈.", "Our list of phases has no other structure of this formula, so none was compared."], "structure": {"cell": {"a": 5.617, "c": 11.207}, "sites": [["Y", "4c", 0, 0.5, 0], ["Y", "4e", 0, 0, 0.2531], ["Zn", "2a", 0, 0, 0], ["S", "2b", 0, 0, 0.5], ["S", "4d", 0, 0.5, 0.25]], "relaxed_in": "r²SCAN", "before_relaxation": {"source": "a calculated one from the Alexandria database", "space_group": "I4/mmm", "cell": {"a": 5.628, "c": 11.219}, "sites": [["Y", "4c", 0, 0.5, 0], ["Y", "4e", 0, 0, 0.2556], ["Zn", "2a", 0, 0, 0], ["S", "2b", 0, 0, 0.5], ["S", "4d", 0, 0.5, 0.25]]}}, "values": {"formation_energy_eV_per_atom": -1.799, "energy_above_hull_meV_per_atom": 11, "cohesive_energy_eV_per_atom": 5.15, "band_gap_eV": 0.0, "states_at_fermi_level_per_eV_per_atom": 0.31, "unenhanced_sommerfeld_coefficient_mJ_per_K2_per_mol_of_atoms": 0.72, "density_g_per_cm3": 4.86, "volume_Å3_per_atom": 22.1, "magnetic_order": "none", "dimensions_of_bonding": 3, "is_polar": false, "nearest_neighbours_Å": {"Y–S": 2.77, "Y–Zn": 2.81}, "neighbours": {"Y1": "4 S (2 at 2.80 and 2 at 2.81 Å) and 2 Zn at 2.81 Å", "Y2": "5 S (1 at 2.77 and 4 at 2.81 Å) and 1 Zn at 2.84 Å", "Zn": "6 Y (4 at 2.81 and 2 at 2.84 Å) [octahedron]", "S1": "6 Y (2 at 2.77 and 4 at 2.81 Å)", "S2": "6 Y (2 at 2.80 and 4 at 2.81 Å)"}, "shortest_distances_of_other_pairs_Å": {"Y–Y": 3.94}, "lowest_mixture_of_other_formulas": [{"formula": "Y5ZnS4", "space_group": "I4/m", "share_of_atoms": 0.833, "formation_energy_eV_per_atom": -1.904, "structure_is_from": "Alexandria"}, {"formula": "Y2ZnS", "space_group": "Cmcm", "share_of_atoms": 0.167, "formation_energy_eV_per_atom": -1.341, "structure_is_from": "Alexandria"}], "energy_above_that_mixture_meV_per_atom": 11}, "notes_on_the_results": {"notes": ["Through its 4 S, Y1 shares edges with 4 Y, and corners with 12 Y (Y–S–Y 90 to 180°). Through its 5 S, Y2 shares edges with 8 Y, and corners with 9 Y (Y–S–Y 91 to 180°). That count leaves out Zn.", "The relaxed crystal is itself among the listed phases, one from Alexandria.", "No lower state came from starting with parallel spins."]}, "run_times": {"relaxation_and_ground_state": ["The learned potential PET-MAD, first guess at the structure, which DFT may not use (8 atoms): 14 s on 4 vCPUs (Intel Xeon).", "r²SCAN single point, 5 runs (8 atoms): from 6 s (200 k-points, light settings) to 14 s (75 k-points, spin-polarised) on 4 vCPUs, summing to 46 s.", "r²SCAN relaxation (8 atoms, 245 k-points, 5 steps): 16 s on 4 vCPUs (Intel Xeon Platinum 8488C).", "r²SCAN single point with band energies, 4 runs (8 atoms, 245 k-points): from 12 s (bands at 114 k-points) to 29 s (bands at 394 k-points) on 4 vCPUs, summing to 79 s.", "Together these used 10 vCPU-minutes."]}}